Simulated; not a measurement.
{"formula": "Tl4PbTe3", "space_group": "I4/mcm", "property": "electric field gradients and quadrupole couplings", "method": {"name": "r²SCAN+rVV10", "program": "dft", "known_error": "In our tests on 74 crystals, 83 quadrupole couplings of various elements lay typically 10% from the measured ones, and within 25% four times in five, though small ones can be far off."}, "notes": ["The gradients are for atoms at rest. Vzz is the tensor's principal value of largest size. A site's number counts its element's sites in the structure's order.", "Spin–orbit coupling is left out, which can move the gradients at and beside Tl, Pb and Te. In our tests it moved some heavy elements' by next to nothing, and Bi's in Bi₂Se₃ by over half.", "We haven't compared a gradient at Tl and Pb with measurement, so the known error doesn't cover it.", "The remaining notes are on the crystal's structure and ground state.", "The ground state's two gaps alone don't show whether spin–orbit coupling has inverted the bands.", "Without spin–orbit coupling, the gap in r²SCAN+rVV10 of a compound of Pb, Bi or Po can be far wider than the real one, as it is in PbTe and Bi₂Te₃.", "With spin–orbit coupling a gap in r²SCAN+rVV10 is usually too narrow, unless the bands are inverted, so it needn't be nearer the real one than the gap without."], "structure": {"cell": {"a": 8.87, "c": 13.137}, "sites": [["Tl", "16l", 0.146, 0.646, 0.1605], ["Pb", "4c", 0, 0, 0], ["Te", "4a", 0, 0, 0.25], ["Te", "8h", 0.3356, 0.8356, 0]], "relaxed_in": "r²SCAN+rVV10", "starting_structure": "a measured one from the Crystallography Open Database"}, "values": {"sites": {"Tl": {"Vzz_1e21_V_per_m2": -13.0, "asymmetry": 0.35}, "Pb": {"Vzz_1e21_V_per_m2": -5.51, "asymmetry": 0.0, "Vzz_axis": "along c (towards a neighbouring Te)"}, "Te1": {"Vzz_1e21_V_per_m2": 12.6, "asymmetry": 0.0}, "Te2": {"Vzz_1e21_V_per_m2": 8.06, "asymmetry": 0.71}}}, "ground_state": {"method": "r²SCAN+rVV10", "program": "dft", "energy_above_hull_meV_per_atom": 0, "magnetic_order": "none"}, "notes_on_the_results": {"notes": ["By Löwdin's projections, Pb's p orbital along the axis of Vzz holds 0.59 electrons, and the two across it 0.56 each on average. These counts move charge from anions to cations, so they compare only between sites with like neighbours, and to about 0.03 electron. In our tests an imbalance of under 0.2 electron followed the gradient poorly."]}, "run_times": {"this_property": ["r²SCAN+rVV10 single point with electric field gradients (16 atoms, 75 k-points): 26 s on 4 vCPUs (AMD EPYC).", "r²SCAN+rVV10 single point (16 atoms, 75 k-points): 37 s on 4 vCPUs (AMD EPYC).", "Together these used 4.2 vCPU-minutes."]}}